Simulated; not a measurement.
{"formula": "MgCoSnO4", "space_group": "Imma", "property": "relaxed structure and formation energy", "method": {"name": "r²SCAN+U (U = 2.3 eV on Co)", "program": "dft", "known_error": "On oxides and halides with a U in our tests, it missed measured formation enthalpies by 0.03 eV per atom and volumes by 1% on average. Its competing phases and elements may have used any of our builds. Put on one zero, their energies agreed within 0.13 meV per atom in nine of ten, but about one magnetic run in fifty ended in another state."}, "notes": ["A learned potential took the relaxation's first steps, and DFT finished it. No distortion of lower symmetry was looked for, except any that an order of spins or orbitals brings, so the crystal may be unstable against one.", "The values with spin–orbit coupling rest on a further run, with no atom moved and the spins started along c. All the others leave it out.", "The hull is built from a list of measured and predicted phases of these elements, in the same method. Most of those were relaxed by a learned potential and then loosely by DFT, which in a few left the potential's cell as it was.", "The energies of the metals with a U, and of O₂, F₂ and Cl₂, each have a shift that is fitted to measured formation enthalpies.", "A label such as O1 counts that element's sites, in the structure's order.", "The formation energy is relative to hcp Mg, Co's fitted energy, grey Sn and O₂'s fitted energy.", "Our list of phases has no other structure of this formula, so none was compared.", "Its gap is called direct or indirect in the zone of the magnetic cell, which is twice as large as the crystal's primitive cell and folds its bands.", "In our tests on oxides, the gap in r²SCAN with a U missed measured ones by 0.5 eV on average, and was about as often too wide as too narrow.", "r²SCAN+U can choose the wrong magnetic order, or give one to a crystal that really has none."], "caution": "Some of these results are doubtful; see the notes after them.", "values": {"formation_energy_eV_per_atom": -2.066, "energy_above_hull_meV_per_atom": 6, "band_gap_eV": 1.99, "gap_is_direct": true, "least_direct_gap_eV": 1.99, "density_g_per_cm3": 5.4, "volume_Å3_per_atom": 11.67, "magnetic_order": "antiferromagnetic", "kind_of_order_is_decided_in_this_method": true, "net_moment_μB_per_formula_unit": 0.0, "formation_energy_with_spin_orbit_eV_per_atom": -2.062, "band_gap_with_spin_orbit_eV": 1.99, "dimensions_of_bonding": 3, "is_polar": false, "nearest_neighbours_Å": {"Mg–O": 2.0, "Sn–O": 2.04, "Co–O": 2.1}, "neighbours": {"Mg": "4 O (2 at 2.00 and 2 at 2.01 Å) [MgO₄ tetrahedron]", "Co": "6 O (4 at 2.10 and 2 at 2.18 Å) [CoO₆ octahedron, angles 84 to 96°]", "Sn": "6 O (2 at 2.04 and 4 at 2.09 Å) [SnO₆ octahedron, angles 84 to 96°]", "O1": "1 Mg at 2.00 Å, 1 Sn at 2.04 Å and 2 Co at 2.10 Å", "O2": "1 Mg at 2.01 Å, 2 Sn at 2.09 Å and 1 Co at 2.18 Å"}, "shortest_distances_of_other_pairs_Å": {"Co–Co": 3.01, "Co–Sn": 3.07, "Sn–Sn": 3.11, "Mg–Sn": 3.53, "Mg–Co": 3.59, "Mg–Mg": 3.6}, "lowest_mixture_of_other_formulas": [{"formula": "Mg2SnO4", "space_group": "P4_122", "share_of_atoms": 0.5, "formation_energy_eV_per_atom": -2.595, "structure_is_from": "Alexandria"}, {"formula": "CoO", "space_group": "P6_3mc", "share_of_atoms": 0.286, "formation_energy_eV_per_atom": -1.233, "structure_is_from": "the Materials Project"}, {"formula": "SnO2", "space_group": "P4_2/mnm", "share_of_atoms": 0.214, "formation_energy_eV_per_atom": -1.968, "structure_is_from": "the Materials Project"}], "energy_above_that_mixture_meV_per_atom": 6}, "structure": {"cell": {"a": 6.03, "b": 6.221, "c": 8.714}, "sites": [["Mg", "4e", 0, 0.25, 0.6369], ["Co", "4c", 0.25, 0.25, 0.25], ["Sn", "4a", 0, 0, 0], ["O", "8h", 0, 0.0151, 0.2335], ["O", "8i", 0.2327, 0.25, 0.0007]], "relaxed_in": "r²SCAN+U (U = 2.3 eV on Co)", "before_relaxation": {"source": "a calculated one from the Alexandria database", "space_group": "Imma", "cell": {"a": 6.094, "b": 6.291, "c": 8.8}, "sites": [["Mg", "4e", 0, 0.25, 0.6372], ["Co", "4c", 0.25, 0.25, 0.25], ["Sn", "4a", 0, 0, 0], ["O", "8h", 0, 0.0165, 0.2345], ["O", "8i", 0.234, 0.25, 0.001]]}}, "notes_on_the_results": {"notes": ["Through its 4 O, Mg shares corners with 6 Co and 6 Sn. Through its 6 O, Co shares edges with 2 Co and 4 Sn, and corners with 6 Mg. Through its 6 O, Sn shares edges with 4 Co and 2 Sn, and corners with 6 Mg.", "The CoO in the mixture lies 4 meV per atom below its usual form, which is in space group Fm-3m (COD 1533087).", "Occupations of the d shells' natural orbitals, out of 1 for each spin, with U = 2.3 eV on Co: Co, majority 1.00 × 5 and minority 0.99 × 2, 0.14, 0.10, 0.04.", "The electrons with a U may settle in several states, and this is the lowest that a search found in this cell."]}, "run_times": {"relaxation_and_ground_state": ["The learned potential PET-OMat, first guess at the structure, which DFT may not use (14 atoms): 10 s on 4 vCPUs (AMD EPYC).", "r²SCAN+U single point, 12 runs: from 11 s (14 atoms, 4×4×4 k-mesh, spin-polarised, light settings) to 29 s (14 atoms, 6×6×6 k-mesh, spin-polarised) on 4 vCPUs (AMD EPYC), summing to 3.3 min.", "r²SCAN+U single point, 5 runs (28 atoms, spin-polarised): from 8 s (32 k-points, light settings) to 17 s (108 k-points) on 16 vCPUs (AMD EPYC), summing to 59 s.", "r²SCAN+U search for the lowest filling of the orbitals, 2 runs (spin-polarised, light settings): 16 s (28 atoms, 8 k-points) and 47 s (14 atoms, 16 k-points) on 4 vCPUs (AMD EPYC).", "r²SCAN+U relaxation (14 atoms, 4×4×4 k-mesh, spin-polarised, 5 steps): 11 s on 16 vCPUs (AMD EPYC).", "r²SCAN+U single point with band energies, 3 runs (28 atoms, spin-polarised): from 9 s (24 k-points, bands at 12 k-points) to 30 s (108 k-points, bands at 72 k-points) on 16 vCPUs (AMD EPYC), summing to 55 s.", "r²SCAN+U+SOC single point with band energies (28 atoms, 24 k-points, bands at 12 k-points): 2.9 min on 16 vCPUs (AMD EPYC).", "Together these used 98 vCPU-minutes."]}}